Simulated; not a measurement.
{"formula": "KBi(IO3)3(OH)", "space_group": "P-1", "property": "relaxed structure and formation energy", "method": {"name": "r²SCAN", "program": "dft", "known_error": "On oxides and halides in our tests, it missed measured formation enthalpies by 0.07 eV per atom and volumes by 1% on average. Its competing phases and elements may have used any of our builds. Put on one zero, their energies agreed within 0.13 meV per atom in nine of ten, but about one magnetic run in fifty ended in another state."}, "notes": ["The values with spin–orbit coupling rest on a further run, with no atom moved. All the others leave it out. In our tests on four compounds of Pb, formation energies lay 0.12 eV per atom below measured enthalpies on average without the coupling, and 0.03 below with it.", "The hull is built from a list of measured and predicted phases of these elements, in the same method. Most of those were relaxed by a learned potential and then loosely by DFT, which in a few left the potential's cell as it was.", "Without spin–orbit coupling, which lowers free atoms of Tl, Pb, Bi and Po, the cohesive energy is too high.", "A label such as I1 counts that element's sites, in the structure's order.", "Our list of phases has no other structure of this formula, so none was compared.", "With spin–orbit coupling a gap in r²SCAN is usually too narrow, so it needn't be nearer the real one than the gap without."], "caution": "Some of these results are doubtful; see the notes after them.", "values": {"formation_energy_eV_per_atom": -0.763, "energy_above_hull_meV_per_atom": 11, "cohesive_energy_eV_per_atom": 3.12, "band_gap_eV": 3.62, "gap_is_direct": false, "least_direct_gap_eV": 3.63, "density_g_per_cm3": 5.27, "volume_Å3_per_atom": 15.56, "magnetic_order": "none", "formation_energy_with_spin_orbit_eV_per_atom": -0.719, "band_gap_with_spin_orbit_eV": 3.29, "least_direct_gap_with_spin_orbit_eV": 3.32, "dimensions_of_bonding": 3, "is_polar": false, "nearest_neighbours_Å": {"H–O": 0.96, "I–O": 1.8, "Bi–O": 2.16, "K–O": 2.67}, "neighbours": {"K": "10 O at 2.67 to 3.16 Å", "Bi": "7 O at 2.16 to 2.76 Å", "H": "1 O at 0.96 Å, facing 1 O at 2.37 Å (O–H···O 157°)", "I1, I2 and I3": "3 O at 1.80 to 1.84 Å [IO₃ trigonal pyramid]", "O1": "1 I at 1.82 Å", "O2, O9 and O10": "1 I at 1.80 to 1.84 Å, 1 Bi at 2.34 to 2.53 Å and 1 K at 2.82 to 3.03 Å", "O3": "1 H at 0.96 Å, 1 Bi at 2.16 Å and 2 K at 2.67 and 2.89 Å", "O4": "1 I at 1.84 Å, 1 Bi at 2.38 Å (I–O–Bi 137°) and 2 K at 2.91 and 3.00 Å", "O5": "1 I at 1.80 Å and 1 K at 3.16 Å", "O6": "1 I at 1.81 Å, 1 Bi at 2.76 Å and 1 K at 3.00 Å", "O7": "1 I at 1.83 Å and 1 K at 2.82 Å", "O8": "1 I at 1.84 Å and 1 Bi at 2.38 Å (I–O–Bi 137°)"}, "shortest_distances_of_other_pairs_Å": {"K–K": 3.79, "K–Bi": 3.84}, "lowest_mixture_of_other_formulas": [{"formula": "K2Bi(IO3)5", "space_group": "Aem2", "share_of_atoms": 0.719, "formation_energy_eV_per_atom": -0.736, "structure_is_from": "the Materials Project"}, {"formula": "BiO(IO3)", "space_group": "Pca2_1", "share_of_atoms": 0.188, "formation_energy_eV_per_atom": -0.788, "structure_is_from": "the Materials Project"}, {"formula": "H2O", "space_group": "Cmc2_1", "share_of_atoms": 0.094, "formation_energy_eV_per_atom": -1.045, "structure_is_from": "the Materials Project"}], "energy_above_that_mixture_meV_per_atom": 11}, "measured": ["Measured at an unlisted temperature: a = 7.266 Å, b = 8.168 Å, c = 8.863 Å, α = 101.62°, β = 93.80° and γ = 109.32° (Jia et al., Dalton Transactions, 2019; COD 7700196). The relaxed volume is 3.5% larger. In the measured cell, the relaxed fractional coordinates put every atom but H within 0.19 Å of its measured place, and every H within 0.89 Å. A measured place of H is often rough, above all where it was found with X-rays, which hardly see H and put it too near the atom that it is bonded to.", "Measured: volume 15.04 Å³/atom (293 K, diffraction)."], "structure": {"cell": {"a": 7.359, "b": 8.173, "c": 8.895, "alpha": 100.13, "beta": 93.33, "gamma": 107.84}, "sites": [["K", "2i", 0.1706, 0.1241, 0.3762], ["Bi", "2i", 0.3697, 0.0595, 0.7673], ["H", "2i", 0.1948, 0.2773, 0.6842], ["I", "2i", 0.0465, 0.7415, 0.0066], ["I", "2i", 0.2305, 0.6548, 0.4204], ["I", "2i", 0.4882, 0.607, 0.8348], ["O", "2i", 0.1271, 0.5756, 0.8924], ["O", "2i", 0.1195, 0.9155, 0.8952], ["O", "2i", 0.1429, 0.1596, 0.7018], ["O", "2i", 0.1982, 0.8453, 0.5472], ["O", "2i", 0.2357, 0.5122, 0.5526], ["O", "2i", 0.2357, 0.8231, 0.1665], ["O", "2i", 0.2791, 0.4038, 0.2192], ["O", "2i", 0.4378, 0.3219, 0.9568], ["O", "2i", 0.4876, 0.7547, 0.4093], ["O", "2i", 0.4852, 0.1787, 0.2029]], "relaxed_in": "r²SCAN", "before_relaxation": {"source": "a measured one from the Crystallography Open Database", "space_group": "P-1", "cell": {"a": 7.266, "b": 8.168, "c": 8.863, "alpha": 101.62, "beta": 93.8, "gamma": 109.32}, "sites": [["K", "2i", 0.1764, 0.1432, 0.3933], ["Bi", "2i", 0.3765, 0.0534, 0.7693], ["H", "2i", 0.1956, 0.2498, 0.7756], ["I", "2i", 0.0394, 0.7443, 0.0064], ["I", "2i", 0.2226, 0.6552, 0.415], ["I", "2i", 0.4743, 0.6007, 0.8328], ["O", "2i", 0.115, 0.5762, 0.8898], ["O", "2i", 0.1181, 0.9176, 0.8984], ["O", "2i", 0.1528, 0.1532, 0.7056], ["O", "2i", 0.1864, 0.8439, 0.5441], ["O", "2i", 0.2301, 0.5164, 0.5462], ["O", "2i", 0.2315, 0.8299, 0.1718], ["O", "2i", 0.2901, 0.4056, 0.2197], ["O", "2i", 0.4475, 0.3238, 0.9565], ["O", "2i", 0.4839, 0.7684, 0.41], ["O", "2i", 0.495, 0.1826, 0.1983]]}}, "notes_on_the_results": {"notes": ["DFT reaches this structure both by itself and after a learned potential has taken the relaxation's first steps. No distortion of lower symmetry was looked for, except any that an order of spins or orbitals brings, so the crystal may be unstable against one.", "Through its 7 O, Bi shares corners with 6 I. Through its 3 O, each I shares corners with 2 Bi. That count leaves out K.", "The formation energy is relative to bcc K, rhombohedral Bi, H₂ molecules, solid I₂ and O₂ molecules.", "The relaxed crystal is itself among the listed phases, and the Materials Project or the COD lists a sample in its space group.", "No moments survive from a start with parallel spins.", "The band gap is indirect, from a point near k = (0.48, −0.11, 0.05) to the zone-boundary point k = (0, 0.5, 0). The least direct gap lies at a point near k = (0.53, −0.14, 0.06). Here k is in the reciprocal axes of the conventional cell.", "Its band edges weren't searched for again with spin–orbit coupling, so its gap with that may be too wide.", "Without spin–orbit coupling, a wide gap in r²SCAN of an oxide of Bi is typically within about 10% of the measured edge of absorption."]}, "run_times": {"relaxation_and_ground_state": ["The learned potential PET-MAD, first guess at the structure, which DFT may not use (32 atoms): 13 s on 4 vCPUs (Intel Xeon).", "r²SCAN single point, 2 runs (32 atoms, 24 k-points, spin-polarised): 14 to 16 s each on 16 vCPUs (AMD EPYC).", "r²SCAN single point (32 atoms, 18 k-points): 21 s on 4 vCPUs (AMD EPYC).", "r²SCAN relaxation, 3 runs (32 atoms): from 22 s (18 k-points, 11 steps) to 34 s (24 k-points, 12 steps) on 16 vCPUs (AMD EPYC), summing to 85 s.", "r²SCAN single point with band energies, 3 runs (32 atoms, 3×3×3 k-mesh): from 21 s (bands at 47 k-points) to 33 s (bands at 106 k-points) on 16 vCPUs (AMD EPYC), summing to 81 s.", "r²SCAN+SOC single point with band energies (32 atoms, 18 k-points, bands at 15 k-points): 36 s on 16 vCPUs (AMD EPYC).", "Together these used 64 vCPU-minutes."]}}